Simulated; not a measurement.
{"material": "Ge/Hg₀.₅Zn₀.₅S on GaAs(110)", "family": "junctions between semiconductors of different families", "design": {"substrate": "GaAs", "face": "110", "first": "Ge", "second": "Hg0.5Zn0.5S"}, "junction": "Ge/Hg₀.₅Zn₀.₅S on GaAs(110)", "substrate": "GaAs", "face": "110", "method": "VASP. Each layer is strained to the substrate's lattice and relaxed in r²SCAN+rVV10. Its band edges are HSE06's, plus the shift that spin–orbit coupling gives the valence edge in r²SCAN. A superlattice of the two, relaxed in r²SCAN, lines them up. An alloy's conduction edge is the centre of its lowest unfolded valley. Its valence edge comes from the centre of its cell's three top levels, split again by the standard three-band formula, with its parents' calculated splitting under this strain and the cell's own strength of spin–orbit coupling.", "check_against_measurements": {"summary": "Against 14 measured junctions between families, the barrier for holes missed by 0.38 eV on average and by up to 0.75. Ten have germanium or its tin alloy as one side, six of them from one laboratory, and all ten steps came out too large in size. Only two join a III–V to a II–VI, and both came out about 0.2 eV too small. The other two, with silicon and copper chloride, came out 0.6 eV too small, and silicon-rich layers were left out of these rules after that was seen. Ten were measured on (001), where the offset depends on the interface's make-up, and all were calculated on (110). Barriers for electrons missed by 0.34 on average, their changes were no better than predicting none, and the gaps weren't scored.", "properties": {"barrier for holes": {"bar": "missed, with values 0.38 eV off on average against a bar of 0.34, though its error in a change is 0.17 where predicting no change has 0.49", "least_change_taken_as_resolved": "0.65 eV"}}, "failed": {"barrier for electrons": "an error in a change of 0.34 eV, against a bar of 0.17 and 0.33 for predicting no change"}}, "limits": "The atoms are at rest and the interfaces abrupt. Each layer is taken as coherent and uniform, whether or not it could be grown so. This method's gaps are mostly too small, by up to about 0.3 eV in cubic III–V compounds, 0.5 in cubic II–VI ones and 0.9 in ZnO, so it can close a narrow gap that is really open. Real interfaces between families mix and dope each other, which is left out. Against the centre of the top levels in cells of 256 atoms, in r²SCAN without spin–orbit coupling, an alloy's valence edge was mostly within 0.04 eV, but up to 0.12 too low in alloys of very unlike anions, whose highest, partly localised level lay up to 0.18 above it. The small cell also mixes the valleys, so the conduction edge can lie 0.3 eV above the cell's lowest level, and is then uncertain by about 0.1.", "definition": "A barrier is the step in energy that a carrier meets in passing from the first layer into the second, as the mean of the superlattice's two interfaces. For electrons it is the second layer's conduction edge less the first's, and for holes the first layer's valence edge less the second's.", "barriers_eV": {"HSE06": {"electrons": -0.626, "holes": 1.411}, "HSE06 with spin–orbit coupling": {"electrons": -0.626, "holes": 1.488}}, "alignment_as_calculated": "of type II, with electrons in the second layer and holes in the first, whose edges lie 0.09 eV apart (within the method's error of touching), though its smaller barrier is near enough to zero for the method's error to change the type", "first_layer": {"material": "Ge", "cell": "four atoms", "unstrained_a_by_Vegards_law_A": 5.65, "mean_strain_in_plane_percent": 0.02, "strain_along_growth_axis_percent": 0.04, "mean_tensile_stress_in_plane_GPa": -0.0, "mean_bond_lengths_A": {"Ge–Ge": 2.447}, "band_gap_eV": {"HSE06": 0.806, "HSE06 with spin–orbit coupling": 0.711}, "HSE06_valleys_above_conduction_edge_eV": {"L": [0.0, 0.0, -0.0, -0.0], "Γ": [0.08], "Δ": [0.24, 0.24, 0.24], "X": [0.44, 0.44, 0.44]}, "r2SCAN_splitting_of_top_two_valence_bands_eV": 0.002, "structure_before_relaxing": {"cell_A": [[3.996, 0.0, 0.0], [0.0, 5.651, 0.0], [0.0, 0.0, 3.995]], "symbols": ["Ge", "Ge", "Ge", "Ge"], "positions_A": [[0.0, 0.0, 0.999], [0.0, 1.413, 2.996], [1.998, 2.826, 2.996], [1.998, 4.238, 0.999]]}, "structure_after_relaxing": {"cell_A": [[3.996, 0.0, 0.0], [0.0, 5.651, 0.0], [0.0, 0.0, 3.997]], "symbols": ["Ge", "Ge", "Ge", "Ge"], "positions_A": [[0.0, 0.0, 0.999], [-0.0, 1.413, 2.998], [1.998, 2.826, 2.998], [1.998, 4.238, 0.999]]}}, "second_layer": {"material": "Hg0.5Zn0.5S", "cell": "one special quasirandom structure of 32 atoms", "unstrained_a_by_Vegards_law_A": 5.64, "mean_strain_in_plane_percent": 0.2, "strain_along_growth_axis_percent": -0.59, "mean_tensile_stress_in_plane_GPa": 0.4, "mean_bond_lengths_A": {"Hg–S": 2.55, "Zn–S": 2.343}, "band_gap_eV": {"HSE06": 1.592, "HSE06 with spin–orbit coupling": 1.574}, "HSE06_valleys_above_conduction_edge_eV": {"Γ": [0.0], "L": [1.58, 1.61, 1.65, 1.64], "X": [2.54, 2.54, 2.47], "Δ": [2.6, 2.6, 2.47]}, "splitting_of_top_two_valence_bands_from_its_parents_under_this_strain_eV": 0.01, "small_cells_own_highest_level_above_the_valence_edge_eV": 0.052, "structure_before_relaxing": {"cell_A": [[7.992, 0.0, 0.0], [0.0, 11.302, 0.0], [0.0, 0.0, 7.967]], "symbols": ["Hg", "S", "Hg", "S", "Zn", "S", "Hg", "S", "Hg", "S", "Hg", "S", "Hg", "S", "Zn", "S", "Zn", "S", "Hg", "S", "Zn", "S", "Zn", "S", "Hg", "S", "Zn", "S", "Zn", "S", "Zn", "S"], "positions_A": [[0.0, 0.0, 0.996], [0.0, 1.413, 2.988], [1.998, 2.826, 2.988], [1.998, 4.238, 0.996], [0.0, 0.0, 4.979], [0.0, 1.413, 6.971], [1.998, 2.826, 6.971], [1.998, 4.238, 4.979], [0.0, 5.651, 0.996], [0.0, 7.064, 2.988], [1.998, 8.476, 2.988], [1.998, 9.889, 0.996], [0.0, 5.651, 4.979], [0.0, 7.064, 6.971], [1.998, 8.476, 6.971], [1.998, 9.889, 4.979], [3.996, 0.0, 0.996], [3.996, 1.413, 2.988], [5.994, 2.826, 2.988], [5.994, 4.238, 0.996], [3.996, 0.0, 4.979], [3.996, 1.413, 6.971], [5.994, 2.826, 6.971], [5.994, 4.238, 4.979], [3.996, 5.651, 0.996], [3.996, 7.064, 2.988], [5.994, 8.476, 2.988], [5.994, 9.889, 0.996], [3.996, 5.651, 4.979], [3.996, 7.064, 6.971], [5.994, 8.476, 6.971], [5.994, 9.889, 4.979]]}, "structure_after_relaxing": {"cell_A": [[7.992, 0.0, 0.0], [0.0, 11.302, 0.0], [0.0, 0.0, 7.929]], "symbols": ["Hg", "S", "Hg", "S", "Zn", "S", "Hg", "S", "Hg", "S", "Hg", "S", "Hg", "S", "Zn", "S", "Zn", "S", "Hg", "S", "Zn", "S", "Zn", "S", "Hg", "S", "Zn", "S", "Zn", "S", "Zn", "S"], "positions_A": [[-0.066, -0.092, 0.938], [0.0, 1.258, 3.098], [2.069, 2.736, 3.033], [1.998, 4.246, 0.994], [-0.043, -0.074, 4.989], [-0.133, 1.406, 6.791], [2.065, 2.69, 6.907], [2.131, 4.392, 4.973], [-0.061, 5.724, 0.926], [-0.124, 7.232, 2.975], [2.057, 8.549, 3.03], [2.126, 9.893, 0.857], [-0.059, 5.67, 4.998], [0.001, 7.379, 6.92], [2.03, 8.554, 6.89], [1.997, 10.046, 5.099], [4.034, -0.089, 0.948], [4.012, 1.099, 2.97], [5.947, 2.784, 3.03], [5.975, 4.095, 0.862], [4.037, -0.083, 4.992], [4.153, 1.247, 6.936], [5.956, 2.744, 6.907], [5.832, 4.243, 5.113], [4.029, 5.779, 0.928], [4.151, 7.084, 3.11], [5.966, 8.549, 3.024], [5.843, 9.74, 0.99], [4.023, 5.732, 5.003], [3.996, 7.245, 6.785], [5.965, 8.551, 6.889], [5.994, 9.898, 4.958]]}}, "superlattice_before_relaxing": {"cell_A": [[7.992, 0.0, 0.0], [0.0, 11.302, 0.0], [0.0, 0.0, 31.845]], "symbols": ["Ge", "Ge", "Ge", "Ge", "Ge", "Ge", "Ge", "Ge", "Ge", "Ge", "Ge", "Ge", "Ge", "Ge", "Ge", "Ge", "Ge", "Ge", "Ge", "Ge", "Ge", "Ge", "Ge", "Ge", "Ge", "Ge", "Ge", "Ge", "Ge", "Ge", "Ge", "Ge", "Ge", "Ge", "Ge", "Ge", "Ge", "Ge", "Ge", "Ge", "Ge", "Ge", "Ge", "Ge", "Ge", "Ge", "Ge", "Ge", "Ge", "Ge", "Ge", "Ge", "Ge", "Ge", "Ge", "Ge", "Ge", "Ge", "Ge", "Ge", "Ge", "Ge", "Ge", "Ge", "Hg", "S", "Hg", "S", "Zn", "S", "Hg", "S", "Hg", "S", "Hg", "S", "Hg", "S", "Zn", "S", "Zn", "S", "Hg", "S", "Zn", "S", "Zn", "S", "Hg", "S", "Zn", "S", "Zn", "S", "Zn", "S", "Hg", "S", "Hg", "S", "Zn", "S", "Hg", "S", "Hg", "S", "Hg", "S", "Hg", "S", "Zn", "S", "Zn", "S", "Hg", "S", "Zn", "S", "Zn", "S", "Hg", "S", "Zn", "S", "Zn", "S", "Zn", "S"], "positions_A": [[0.0, 0.0, 0.999], [0.0, 1.413, 2.998], [1.998, 2.826, 2.998], [1.998, 4.238, 0.999], [0.0, 0.0, 4.996], [0.0, 1.413, 6.994], [1.998, 2.826, 6.994], [1.998, 4.238, 4.996], [0.0, 0.0, 8.993], [0.0, 1.413, 10.991], [1.998, 2.826, 10.991], [1.998, 4.238, 8.993], [0.0, 0.0, 12.99], [0.0, 1.413, 14.988], [1.998, 2.826, 14.988], [1.998, 4.238, 12.99], [0.0, 5.651, 0.999], [0.0, 7.064, 2.998], [1.998, 8.477, 2.998], [1.998, 9.889, 0.999], [0.0, 5.651, 4.996], [0.0, 7.064, 6.994], [1.998, 8.477, 6.994], [1.998, 9.889, 4.996], [0.0, 5.651, 8.993], [0.0, 7.064, 10.991], [1.998, 8.477, 10.991], [1.998, 9.889, 8.993], [0.0, 5.651, 12.99], [0.0, 7.064, 14.988], [1.998, 8.477, 14.988], [1.998, 9.889, 12.99], [3.996, 0.0, 0.999], [3.996, 1.413, 2.998], [5.994, 2.826, 2.998], [5.994, 4.238, 0.999], [3.996, 0.0, 4.996], [3.996, 1.413, 6.994], [5.994, 2.826, 6.994], [5.994, 4.238, 4.996], [3.996, 0.0, 8.993], [3.996, 1.413, 10.991], [5.994, 2.826, 10.991], [5.994, 4.238, 8.993], [3.996, 0.0, 12.99], [3.996, 1.413, 14.988], [5.994, 2.826, 14.988], [5.994, 4.238, 12.99], [3.996, 5.651, 0.999], [3.996, 7.064, 2.998], [5.994, 8.477, 2.998], [5.994, 9.889, 0.999], [3.996, 5.651, 4.996], [3.996, 7.064, 6.994], [5.994, 8.477, 6.994], [5.994, 9.889, 4.996], [3.996, 5.651, 8.993], [3.996, 7.064, 10.991], [5.994, 8.477, 10.991], [5.994, 9.889, 8.993], [3.996, 5.651, 12.99], [3.996, 7.064, 14.988], [5.994, 8.477, 14.988], [5.994, 9.889, 12.99], [7.926, 11.21, 16.926], [0.0, 1.258, 19.085], [2.069, 2.736, 19.02], [1.998, 4.246, 16.982], [7.948, 11.228, 20.976], [7.859, 1.406, 22.778], [2.065, 2.69, 22.895], [2.131, 4.392, 20.96], [7.931, 5.724, 16.913], [7.867, 7.232, 18.963], [2.057, 8.549, 19.018], [2.126, 9.893, 16.845], [7.933, 5.67, 20.985], [0.001, 7.379, 22.908], [2.03, 8.554, 22.877], [1.997, 10.046, 21.087], [4.034, 11.213, 16.935], [4.012, 1.099, 18.958], [5.947, 2.784, 19.018], [5.975, 4.095, 16.849], [4.037, 11.219, 20.979], [4.153, 1.247, 22.923], [5.956, 2.744, 22.894], [5.832, 4.243, 21.1], [4.029, 5.779, 16.915], [4.151, 7.084, 19.098], [5.966, 8.549, 19.011], [5.843, 9.74, 16.978], [4.023, 5.732, 20.99], [3.996, 7.245, 22.772], [5.965, 8.551, 22.877], [5.994, 9.898, 20.945], [7.926, 11.21, 24.855], [0.0, 1.258, 27.014], [2.069, 2.736, 26.949], [1.998, 4.246, 24.91], [7.948, 11.228, 28.905], [7.859, 1.406, 30.707], [2.065, 2.69, 30.824], [2.131, 4.392, 28.889], [7.931, 5.724, 24.842], [7.867, 7.232, 26.892], [2.057, 8.549, 26.947], [2.126, 9.893, 24.774], [7.933, 5.67, 28.914], [0.001, 7.379, 30.837], [2.03, 8.554, 30.806], [1.997, 10.046, 29.016], [4.034, 11.213, 24.864], [4.012, 1.099, 26.887], [5.947, 2.784, 26.947], [5.975, 4.095, 24.778], [4.037, 11.219, 28.908], [4.153, 1.247, 30.852], [5.956, 2.744, 30.823], [5.832, 4.243, 29.029], [4.029, 5.779, 24.844], [4.151, 7.084, 27.027], [5.966, 8.549, 26.94], [5.843, 9.74, 24.907], [4.023, 5.732, 28.919], [3.996, 7.245, 30.701], [5.965, 8.551, 30.806], [5.994, 9.898, 28.874]]}, "superlattice_after_relaxing": {"cell_A": [[7.992, 0.0, 0.0], [0.0, 11.302, 0.0], [0.0, 0.0, 31.845]], "symbols": ["Ge", "Ge", "Ge", "Ge", "Ge", "Ge", "Ge", "Ge", "Ge", "Ge", "Ge", "Ge", "Ge", "Ge", "Ge", "Ge", "Ge", "Ge", "Ge", "Ge", "Ge", "Ge", "Ge", "Ge", "Ge", "Ge", "Ge", "Ge", "Ge", "Ge", "Ge", "Ge", "Ge", "Ge", "Ge", "Ge", "Ge", "Ge", "Ge", "Ge", "Ge", "Ge", "Ge", "Ge", "Ge", "Ge", "Ge", "Ge", "Ge", "Ge", "Ge", "Ge", "Ge", "Ge", "Ge", "Ge", "Ge", "Ge", "Ge", "Ge", "Ge", "Ge", "Ge", "Ge", "Hg", "S", "Hg", "S", "Zn", "S", "Hg", "S", "Hg", "S", "Hg", "S", "Hg", "S", "Zn", "S", "Zn", "S", "Hg", "S", "Zn", "S", "Zn", "S", "Hg", "S", "Zn", "S", "Zn", "S", "Zn", "S", "Hg", "S", "Hg", "S", "Zn", "S", "Hg", "S", "Hg", "S", "Hg", "S", "Hg", "S", "Zn", "S", "Zn", "S", "Hg", "S", "Zn", "S", "Zn", "S", "Hg", "S", "Zn", "S", "Zn", "S", "Zn", "S"], "positions_A": [[-0.029, 0.063, 0.999], [-0.015, 1.639, 2.905], [1.99, 3.048, 3.033], [1.985, 4.496, 1.086], [0.004, 0.231, 4.92], [0.004, 1.64, 6.925], [2.003, 3.045, 7.015], [1.997, 4.448, 5.026], [0.004, 0.227, 8.916], [0.006, 1.654, 10.895], [2.003, 3.064, 10.993], [2.004, 4.478, 8.993], [0.008, 0.243, 12.873], [0.008, 1.643, 14.843], [2.074, 2.924, 14.951], [2.018, 4.465, 13.014], [-0.069, 5.807, 1.048], [-0.016, 7.307, 2.987], [1.992, 8.714, 2.982], [1.998, 9.985, 0.909], [0.002, 5.864, 4.963], [0.004, 7.304, 6.94], [2.005, 8.712, 6.974], [1.999, 10.116, 4.977], [0.004, 5.885, 8.924], [0.009, 7.279, 10.92], [2.003, 8.7, 10.968], [2.004, 10.121, 8.973], [0.011, 5.877, 12.912], [0.016, 7.319, 14.861], [2.028, 8.676, 14.882], [2.019, 10.165, 12.937], [4.01, 0.07, 1.007], [4.003, 1.653, 2.91], [5.994, 3.078, 2.972], [5.993, 4.295, 0.857], [3.991, 0.237, 4.928], [3.998, 1.633, 6.948], [5.995, 3.046, 6.978], [5.993, 4.457, 4.985], [4.005, 0.229, 8.955], [4.006, 1.662, 10.941], [6.005, 3.069, 10.981], [6.001, 4.472, 8.97], [4.004, 0.279, 12.947], [4.016, 1.435, 15.096], [5.943, 2.929, 14.932], [5.991, 4.477, 13.002], [4.05, 5.79, 1.016], [4.002, 7.309, 2.953], [5.989, 8.722, 3.014], [5.979, 9.939, 0.915], [3.992, 5.863, 4.935], [3.999, 7.296, 6.921], [5.994, 8.713, 6.983], [5.991, 10.134, 4.995], [4.005, 5.883, 8.912], [4.005, 7.299, 10.896], [6.007, 8.699, 11.0], [6.001, 10.115, 8.994], [4.002, 5.88, 12.868], [3.999, 7.269, 14.842], [5.982, 8.658, 14.936], [5.99, 10.164, 12.983], [7.91, 11.392, 16.772], [0.003, 0.986, 19.192], [2.053, 2.457, 19.005], [2.003, 4.019, 16.967], [7.952, 10.965, 21.072], [7.855, 1.16, 22.857], [2.052, 2.473, 22.872], [2.129, 4.148, 20.929], [7.973, 5.703, 16.733], [7.855, 6.973, 19.004], [2.036, 8.255, 19.048], [2.092, 9.764, 16.898], [7.93, 5.428, 21.021], [-0.001, 7.126, 22.957], [2.028, 8.305, 22.91], [1.998, 9.782, 21.117], [4.025, 11.134, 16.938], [4.009, 0.848, 19.051], [5.965, 2.493, 19.059], [5.991, 3.991, 16.969], [4.03, 10.963, 21.058], [4.141, 1.019, 22.971], [5.953, 2.505, 22.92], [5.83, 3.997, 21.125], [4.007, 5.768, 16.815], [4.148, 6.845, 19.17], [5.966, 8.291, 19.065], [5.887, 9.647, 17.043], [4.025, 5.489, 21.05], [3.991, 6.987, 22.846], [5.961, 8.296, 22.908], [5.99, 9.652, 20.991], [7.924, 10.99, 24.949], [-0.002, 1.016, 27.122], [2.077, 2.476, 26.954], [1.983, 3.991, 24.921], [7.954, 10.971, 29.003], [7.875, 1.21, 30.809], [2.014, 2.819, 31.102], [2.145, 4.166, 28.841], [7.93, 5.489, 24.902], [7.861, 7.002, 26.951], [2.047, 8.317, 26.946], [2.117, 9.661, 24.794], [7.956, 5.406, 28.938], [-0.004, 7.088, 30.954], [2.022, 8.409, 30.947], [1.995, 9.77, 29.048], [4.03, 10.967, 24.89], [4.011, 0.841, 26.916], [5.941, 2.53, 26.928], [5.966, 3.868, 24.797], [4.027, 10.964, 28.934], [4.094, 1.175, 30.786], [5.964, 2.654, 30.903], [5.841, 4.013, 28.997], [4.0, 5.532, 24.934], [4.15, 6.871, 27.101], [5.963, 8.321, 26.938], [5.846, 9.508, 24.924], [4.026, 5.487, 28.966], [3.995, 6.992, 30.839], [5.966, 8.423, 30.886], [5.993, 9.647, 28.88]]}, "run_times": ["r²SCAN+rVV10 relaxation of a strained layer in VASP, 2 runs (4 to 32 atoms): 121 to 2,337 s each on 16 vCPUs (AMD EPYC).", "r²SCAN and HSE06 levels of a strained layer in VASP, 2 runs (4 to 32 atoms): 413 to 1,295 s each on 16 vCPUs (AMD EPYC).", "r²SCAN levels of a strained layer, without and with spin–orbit coupling, in VASP, 2 runs (4 to 32 atoms): 45 to 445 s each on 16 vCPUs (AMD EPYC).", "r²SCAN relaxation of the superlattice in VASP, 2 runs (128 atoms): 1,822 to 4,234 s each on 60 vCPUs (AMD EPYC)."]}